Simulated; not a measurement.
{"formula": "La2MgAl2", "space_group": "P4/mbm", "property": "orbital make-up of the electronic states", "method": {"name": "r²SCAN, with Löwdin's projections of the states", "program": "our DFT code", "known_error": "In our tests on 61 crystals, our DFT code and VASP agreed within 0.05 eV on a centre and 1 point on a share nine times in ten, but another choice of orbitals often changes a share by 10 to 60% of itself, and typically moves a centre by 0.1 eV, or by 0.3 for an early metal's d and 0.7 for a metal's p."}, "notes": ["Our DFT code projects the states on free atoms' orbitals, made orthogonal by Löwdin's method, and our own script averages over energy, so counts and shares are approximate."], "caution": "The crystal's structure or ground state is in some doubt; see the notes after the results.", "structure": {"cell": {"a": 7.671, "c": 4.818}, "sites": [["La", "4g", 0.1679, 0.6679, 0], ["Mg", "2b", 0, 0, 0.5], ["Al", "4h", 0.3738, 0.8738, 0.5]], "relaxed_in": "r²SCAN", "starting_structure": "a calculated one from the Alexandria database"}, "values": {"filled_shells": null, "shares_at_the_fermi_level_percent": null}, "ground_state": {"method": "r²SCAN", "program": "our DFT code", "energy_above_hull_meV_per_atom": 77, "magnetic_order": "ferromagnetic"}, "notes_on_the_results": {"notes": ["A run for this analysis departs from the ground state's: a moment differs by 0.46 μB. So one of the two isn't converged, or they are in different states. For that reason its figures, which follow, don't count as the crystal's values. Filled states per atom, of the shells that this analysis covers, with their centre, and in brackets their mean energies around the 10% and the 90% mark: La 5d, 2.3 electrons at −1.30 eV (−4.44 to −0.16); La 4f, 0.1 electrons at −0.84 eV (−3.00 to −0.10); Al 3p, 2.4 electrons at −1.43 eV (−4.18 to −0.21). Energies are from the Fermi level, and states are counted down to −12 eV, or −17 for La 5d and Al 3p. A shell may have gaps between its marks, and a little weight in a distant band can pull either one far out. The d shell of La is wide enough to take in part of its neighbours' states, so its count can be too high. The f shell of La is empty in the free atom, so what is counted in it is mixed in from other states, and depends much on the projection.", "A run for this analysis departs from the ground state's: a moment differs by 0.46 μB. So one of the two isn't converged, or they are in different states. For that reason its figures, which follow, don't count as the crystal's values. States at the Fermi level, per eV and per atom of each element: La 5d 1.104, La 4f 0.093 and Al 3p 0.854. So the states there are 46% La 5d, 4% La 4f, 36% Al 3p and 14% in other orbitals. The d shell of La is wide enough to take in part of its neighbours' states, so its share can be too high. The f shell of La is empty in the free atom, so its share depends much on the projection. All the states, of both spins, per eV and atom: 0.950 at the Fermi level. Below it they average 1.269 over 0.3 eV and 0.940 over 1.5 eV, and above it 0.980 and 0.622. Within 1.5 eV of the Fermi level, and averaged over about 0.1 eV, that density is highest (1.29) at −0.20 eV, and stays above half of that from −1.23 to +0.28 eV. It is lowest (0.39) at +0.95 eV.", "The remaining notes are on the crystal's structure and ground state.", "DFT often gives a metal weak moments that the real one lacks, so this one's may not be real."]}, "run_times": {"this_property": ["Our DFT code, r²SCAN single point with density of states, 4 runs (10 atoms, 1,134-point k-mesh for the density of states, spin-polarised): from 40 s (200 k-points) to 75 s (539 k-points) on 16 vCPUs (Intel Xeon), summing to 4.2 min."]}}